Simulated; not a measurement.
{"formula": "CsNpSe3", "space_group": "Pm-3m", "property": "band gap", "method": {"name": "HSE06, without phonons or spin–orbit coupling", "program": "dft"}, "notes": ["HSE06 exaggerates a metal's splitting of the spins, and can make a half-metal of one that really has no such gap, or no moments.", "The calculation keeps the crystal's symmetry, so it could miss a gap that needs orbitals or charges to order, or atoms to pair.", "The remaining notes are on the crystal's structure and ground state.", "A partly filled 5f shell has several states in r²SCAN, and a calculation can end in one that is up to 0.1 eV per atom above the lowest, with another gap and another ranking of the magnetic orders.", "The ground state's moments on neptunium are the spins alone, without the orbital moments that spin–orbit coupling brings. The real moments on neptunium, and their order, may be quite different, or they may vanish.", "r²SCAN puts the filled 5f levels of neptunium too high and the empty ones too low, which can close a gap, and then makes its magnetic order unreliable.", "r²SCAN+rVV10 can give a metal moments that are too large, or that the real one lacks, and can choose the wrong order."], "caution": "Some of these results are doubtful; see the notes after them.", "structure": {"cell": {"a": 5.477}, "sites": [["Cs", "1a", 0, 0, 0], ["Np", "1b", 0.5, 0.5, 0.5], ["Se", "3c", 0, 0.5, 0.5]], "relaxed_in": "r²SCAN+rVV10", "starting_structure": "a calculated one from the Alexandria database"}, "values": {"band_gap_eV": 0.0, "gap_of_one_spin_eV": 3.06}, "ground_state": {"method": "r²SCAN+rVV10", "program": "dft", "energy_above_hull_meV_per_atom": 81, "band_gap_eV": 0.0, "band_gap_with_spin_orbit_eV": 0.0, "magnetic_order": "ferromagnetic"}, "notes_on_the_results": {"notes": ["It is a half-metal in HSE06: the minority spin has a gap of 3.06 eV, with the Fermi level about 0.4 eV above the gap's lower edge.", "HSE06's state is the lower of two that were found with the d or f orbitals filled differently, by 163 meV per atom.", "In r²SCAN+rVV10 it is a half-metal too.", "The remaining notes are on the crystal's structure and ground state.", "Spin–orbit coupling takes the ground state's density of states at the Fermi level from 0.27 to 0.07 per eV per atom."], "on_the_method": {"known_error": "In our tests HSE06 and r²SCAN disagreed on which magnets are half-metals, as on Co₂MnSi and Co₂FeSi, and we have no test of one spin's gap against measurement."}}, "run_times": {"this_property": ["HSE06 single point with band energies, 4 runs (5 atoms, 5×5×5 k-mesh, bands at 3 k-points, spin-polarised): 65 s to 3.6 min each on 16 vCPUs, summing to 8.2 min.", "PBEsol+U single point, 3 runs (5 atoms, 3×3×3 k-mesh, spin-polarised): 5 to 7 s each on 4 vCPUs (Intel Xeon), summing to 17 s.", "PBEsol+U search for the lowest filling of the orbitals (5 atoms, 3×3×3 k-mesh, spin-polarised, light settings): 12 s on 4 vCPUs (Intel Xeon).", "Together these used 2.2 vCPU-hours."]}}